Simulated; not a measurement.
{"formula": "YTaSi", "space_group": "I4/mmm", "property": "relaxed structure and formation energy", "method": {"name": "r²SCAN", "program": "dft", "known_error": "On alloys and other crystals with few anions or none in our tests, it missed measured formation enthalpies by 0.05 eV per atom and volumes by 1.5% on average. Its competing phases and elements may have used any of our builds. Put on one zero, their energies agreed within 0.13 meV per atom in nine of ten, but about one magnetic run in fifty ended in another state."}, "notes": ["A learned potential took the relaxation's first steps, and DFT finished it. No distortion of lower symmetry was looked for, except any that an order of spins or orbitals brings, so the crystal may be unstable against one.", "The values with spin–orbit coupling rest on a further run, with no atom moved and the spins started along c. All the others leave it out.", "The hull is built from a list of measured and predicted phases of these elements, in the same method. Most of those were relaxed by a learned potential and then loosely by DFT, which in a few left the potential's cell as it was.", "In our tests the cohesive energies of 22 transition metals missed by 0.4 eV per atom on average, and a compound carries its elements' errors in proportion.", "The states at the Fermi level are averaged over about 0.1 eV.", "The formation energy is relative to hcp Y (ferromagnetic in r²SCAN, unlike the real metal; the moments lower that metal by about 40 meV per Y atom), bcc Ta and diamond Si.", "r²SCAN can give a metal moments that are too large, or that the real one lacks, and can choose the wrong order."], "structure": {"cell": {"a": 3.982, "c": 15.672}, "sites": [["Y", "4e", 0, 0, 0.1756], ["Ta", "4c", 0, 0.5, 0], ["Si", "4e", 0, 0, 0.38]], "relaxed_in": "r²SCAN", "before_relaxation": {"source": "a calculated one from the Alexandria database", "space_group": "I4/mmm", "cell": {"a": 3.992, "c": 15.611}, "sites": [["Y", "4e", 0, 0, 0.1754], ["Ta", "4c", 0, 0.5, 0], ["Si", "4e", 0, 0, 0.3784]]}}, "values": {"formation_energy_eV_per_atom": -0.641, "energy_above_hull_meV_per_atom": 40, "cohesive_energy_eV_per_atom": 6.22, "band_gap_eV": 0.0, "states_at_fermi_level_per_eV_per_atom": 0.57, "unenhanced_sommerfeld_coefficient_mJ_per_K2_per_mol_of_atoms": 1.35, "density_g_per_cm3": 7.97, "volume_Å3_per_atom": 20.7, "magnetic_order": "antiferromagnetic", "kind_of_order_is_decided_in_this_method": true, "net_moment_μB_per_formula_unit": 0.0, "formation_energy_with_spin_orbit_eV_per_atom": -0.641, "band_gap_with_spin_orbit_eV": 0.0, "states_at_fermi_level_with_spin_orbit_per_eV_per_atom": 0.56, "dimensions_of_bonding": 3, "is_polar": false, "nearest_neighbours_Å": {"Ta–Si": 2.74, "Y–Si": 2.95}, "neighbours": {"Y": "5 Si (4 at 2.95 and 1 at 3.20 Å), 4 Ta at 3.40 Å and 4 Y at 3.66 Å", "Ta": "4 Si at 2.74 Å, 4 Ta at 2.82 Å and 4 Y at 3.40 Å", "Si": "4 Ta at 2.74 Å and 5 Y (4 at 2.95 and 1 at 3.20 Å)"}, "shortest_distances_of_other_pairs_Å": {"Si–Si": 3.76}, "lowest_mixture_of_other_formulas": [{"formula": "Y5Si3", "space_group": "P6_3/mcm", "share_of_atoms": 0.533, "formation_energy_eV_per_atom": -0.784, "structure_is_from": "the Materials Project"}, {"formula": "Ta3Si", "space_group": "P4_2/n", "share_of_atoms": 0.267, "formation_energy_eV_per_atom": -0.482, "structure_is_from": "the Materials Project"}, {"formula": "Ta2Si", "space_group": "I4/mcm", "share_of_atoms": 0.2, "formation_energy_eV_per_atom": -0.611, "structure_is_from": "the Materials Project"}], "energy_above_that_mixture_meV_per_atom": 28}, "notes_on_the_results": {"notes": ["The crystal lies 40 meV per atom above another structure of this formula, one from OQMD in space group P4/nmm. That structure has a formation energy of −0.681 eV per atom and 20.7 Å³ per atom, and is listed with 6 atoms in its primitive cell. On its own mesh of k-points, that structure's gap is zero in r²SCAN."]}, "run_times": {"relaxation_and_ground_state": ["The learned potential PET-MAD, first guess at the structure, which DFT may not use (6 atoms): 11 s on 4 vCPUs (AMD EPYC).", "r²SCAN single point, 10 runs: from 5 s (6 atoms, 64 k-points, spin-polarised) to 21 s (12 atoms, 196 k-points, spin-polarised, light settings) on 4 vCPUs, summing to 1.9 min.", "r²SCAN single point, 5 runs (12 atoms, spin-polarised): from 11 s (200 k-points, light settings) to 23 s (288 k-points, light settings) on 16 vCPUs (AMD EPYC), summing to 79 s.", "r²SCAN relaxation (6 atoms, 400 k-points, spin-polarised, 6 steps): 8 s on 16 vCPUs (AMD EPYC).", "r²SCAN single point with band energies (12 atoms, 392 k-points, bands at 111 k-points, spin-polarised): 18 s on 16 vCPUs (AMD EPYC).", "r²SCAN single point with density of states (12 atoms, 98 k-points, 784-point k-mesh for the density of states, spin-polarised): 11 s on 16 vCPUs (AMD EPYC).", "r²SCAN+SOC single point with density of states (12 atoms, 98 k-points, 784-point k-mesh for the density of states): 33 s on 16 vCPUs (AMD EPYC).", "Together these used 48 vCPU-minutes."]}}